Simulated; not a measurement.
{"formula": "Cu2Au8Zn3", "space_group": "Cmmm", "property": "band gap", "method": {"name": "HSE06, without phonons or spin–orbit coupling", "program": "dft", "known_error": "In our tests HSE06 closed several narrow gaps, of up to 0.3 eV, and an optical one of 0.75 eV. A zero can also be false where the real crystal has a lower symmetry."}, "values": {"band_gap_eV": 0.0, "band_gap_with_spin_orbit_eV": null}, "structure": {"cell": {"a": 8.977, "b": 11.102, "c": 4.514}, "sites": [["Cu", "4i", 0, 0.247, 0], ["Au", "4j", 0, 0.1281, 0.5], ["Au", "4j", 0, 0.3738, 0.5], ["Au", "8p", 0.2415, 0.3737, 0], ["Zn", "2a", 0, 0, 0], ["Zn", "4h", 0.2547, 0, 0.5]], "relaxed_in": "r²SCAN", "starting_structure": "a calculated one from the Alexandria database"}, "ground_state": {"method": "r²SCAN", "program": "dft", "energy_above_hull_meV_per_atom": 81, "band_gap_eV": 0.0, "band_gap_with_spin_orbit_eV": 0.0, "magnetic_order": "none"}, "notes_on_the_results": {"notes": ["HSE06 with spin–orbit coupling wasn't run, since so plain a metal would have no gap with it either."]}, "run_times": {"this_property": ["HSE06 single point with band energies (13 atoms, 90 k-points, bands at 6 k-points): 82 s on 16 vCPUs (Intel Xeon)."]}}